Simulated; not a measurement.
{"formula": "Na2LiNpO4", "space_group": "P2/m", "property": "magnetic ground state among collinear orders", "method": {"name": "r²SCAN", "program": "dft", "known_error": "On compounds of Ce, Yb and the actinides in our tests, it told rightly whether a magnet has a net moment or is an antiferromagnet in 29 of 41, and gave moments to 30 of 43 that have no magnetic order."}, "notes": ["The moments are spins alone, and a site's is that within a sphere whose radius is about 0.4 of its atom's shortest bond.", "A label such as O1 counts that element's sites, in the structure's order.", "The values with spin–orbit coupling rest on a further run, with no atom moved and the spins started along c. All the others leave it out. A small change in an actinide's spin doesn't show that the coupling matters little.", "A partly filled 5f shell has several states in r²SCAN, and a calculation can end in one that is up to 0.1 eV per atom above the lowest, with another gap and another ranking of the magnetic orders.", "The moments on neptunium are the spins alone, without the orbital moment, which opposes the spin and is usually as large or larger. The real moments on neptunium, and their order, may be quite different, or they may vanish.", "r²SCAN puts the filled 5f levels of neptunium too high and the empty ones too low, so the real gap may be much wider than r²SCAN's, as it was by 1.5 to 2 eV in our tests of three dioxides."], "caution": "Some of these results are doubtful; see the notes after them.", "values": {"magnetic_order": "ferromagnetic", "kind_of_order_is_decided_in_this_method": false, "net_moment_μB_per_formula_unit": 2.0, "magnetisation_T": 0.23, "site_moments_μB": {"Np": 1.71, "O1": -0.08}, "with_spin_orbit": {"sizes_of_spin_moments_μB": {"Np": 1.6}, "net_spin_moment_μB_per_formula_unit": 1.9}, "without_it_on_the_same_k_points": {"sizes_of_spin_moments_μB": {"Np": 1.71}, "net_spin_moment_μB_per_formula_unit": 2.0}, "list_of_orders": [{"order": "parallel spins", "energy_meV_per_magnetic_atom": 0}, {"order": "spins opposed in none of the Np–Np pairs at 3.44 Å, none at 5.34 Å and all at 5.64 Å", "energy_meV_per_magnetic_atom": 0.4}, {"order": "spins opposed in none of the Np–Np pairs at 3.44 Å, all at 5.34 Å and none at 5.64 Å", "energy_meV_per_magnetic_atom": 0.5}, {"order": "spins opposed in none of the Np–Np pairs at 3.44 Å, all at 5.34 Å and all at 5.64 Å", "energy_meV_per_magnetic_atom": 0.8}, {"order": "spins opposed in all of the Np–Np pairs at 3.44 Å, none at 5.34 Å and none at 5.64 Å", "energy_meV_per_magnetic_atom": 19.5}]}, "structure": {"cell": {"a": 5.344, "b": 3.444, "c": 5.638, "beta": 105.53}, "sites": [["Na", "1a", 0, 0, 0], ["Na", "1e", 0.5, 0.5, 0], ["Li", "1f", 0, 0.5, 0.5], ["Np", "1g", 0.5, 0, 0.5], ["O", "2m", 0.2722, 0, 0.7234], ["O", "2n", 0.2624, 0.5, 0.2933]], "relaxed_in": "r²SCAN", "starting_structure": "a calculated one from the Alexandria database"}, "ground_state": {"method": "r²SCAN", "program": "dft", "energy_above_hull_meV_per_atom": 21}, "notes_on_the_results": {"notes": ["By their coarse meshes of k-points, the list's energies can be several meV off.", "The magnetic order is undecided, since the lowest states are too close to rank with confidence. One of them has opposed spins and no net moment, and the values are for another.", "This is the lowest state found from 11 collinear starts. The list's distances and energies, per Np, are from rougher runs with fewer k-points, on the structure relaxed from parallel spins. With the full k-points, and relaxed only where that promised a gain, the best other state lies 0.3 meV per Np higher. The list leaves out further states, from +10.5 up."]}}